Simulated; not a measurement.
{"formula": "RbNaZn2Br6", "space_group": "C2/c", "property": "relaxed structure and formation energy", "method": {"name": "r²SCAN+rVV10", "program": "dft"}, "notes": ["A learned potential took the relaxation's first steps, and DFT finished it. No distortion of lower symmetry was looked for, except any that an order of spins or orbitals brings, so the crystal may be unstable against one.", "The hull is built from a list of measured and predicted phases of these elements, in the same method. Most of those were relaxed by a learned potential and then loosely by DFT, which in a few left the potential's cell as it was.", "A label such as Br1 counts that element's sites, in the structure's order.", "The formation energy is relative to bcc Rb, bcc Na, hcp Zn and solid Br₂.", "Our list of phases has no other structure of this formula, so none was compared.", "The gap of a halide in r²SCAN+rVV10 is typically 25 to 35% too narrow, by our tests."], "structure": {"cell": {"a": 14.109, "b": 14.642, "c": 6.919, "beta": 103.45}, "sites": [["Rb", "4e", 0, 0.1265, 0.25], ["Na", "4e", 0, 0.5998, 0.25], ["Zn", "8f", 0.2058, 0.4177, 0.1944], ["Br", "8f", 0.1211, 0.2889, 0.0401], ["Br", "8f", 0.1255, 0.0759, 0.7208], ["Br", "8f", 0.1331, 0.4474, 0.4897]], "relaxed_in": "r²SCAN+rVV10", "before_relaxation": {"source": "a calculated one from the Alexandria database", "space_group": "C2/c", "cell": {"a": 14.445, "b": 15.279, "c": 7.116, "beta": 103.53}, "sites": [["Rb", "4e", 0, 0.1238, 0.25], ["Na", "4e", 0, 0.6025, 0.25], ["Zn", "8f", 0.2057, 0.418, 0.1987], ["Br", "8f", 0.1184, 0.2934, 0.051], ["Br", "8f", 0.127, 0.0783, 0.719], ["Br", "8f", 0.1339, 0.4535, 0.4872]]}}, "values": {"formation_energy_eV_per_atom": -1.327, "energy_above_hull_meV_per_atom": 58, "cohesive_energy_eV_per_atom": 2.75, "band_gap_eV": 3.96, "gap_is_direct": true, "least_direct_gap_eV": 3.96, "density_g_per_cm3": 3.43, "volume_Å3_per_atom": 34.75, "magnetic_order": "none", "dimensions_of_bonding": 3, "is_polar": false, "nearest_neighbours_Å": {"Zn–Br": 2.32, "Na–Br": 2.83, "Rb–Br": 3.41}, "neighbours": {"Rb": "6 Br (2 at 3.41, 2 at 3.44 and 2 at 3.48 Å)", "Na": "6 Br (2 at 2.83, 2 at 2.97 and 2 at 3.13 Å) [NaBr₆ octahedron, uneven bonds, angles 77 to 110°]", "Zn": "4 Br at 2.32 to 2.53 Å [ZnBr₄ tetrahedron, angles 98 to 122°]", "Br1": "1 Zn at 2.35 Å, 1 Na at 2.83 Å and 1 Rb at 3.44 Å", "Br2": "1 Zn at 2.32 Å and 2 Rb at 3.41 and 3.48 Å", "Br3": "2 Zn at 2.51 and 2.53 Å (114° apart) and 2 Na at 2.97 and 3.13 Å"}, "shortest_distances_of_other_pairs_Å": {"Na–Zn": 3.71}, "lowest_mixture_of_other_formulas": [{"formula": "Na2ZnBr4", "space_group": "Pnma", "share_of_atoms": 0.35, "formation_energy_eV_per_atom": -1.464, "structure_is_from": "the Materials Project"}, {"formula": "Rb2ZnBr4", "space_group": "P2_1/m", "share_of_atoms": 0.35, "formation_energy_eV_per_atom": -1.627, "structure_is_by_analogy": true}, {"formula": "ZnBr2", "space_group": "I4_1/acd", "share_of_atoms": 0.3, "formation_energy_eV_per_atom": -1.011, "structure_is_from": "the Materials Project"}], "energy_above_that_mixture_meV_per_atom": 58}, "notes_on_the_results": {"notes": ["Through its 6 Br, Na shares edges with 2 Na and 4 Zn, and corners with 2 Zn. Through its 4 Br, Zn shares edges with 2 Na, and corners with 1 Na and 2 Zn (Zn–Br–Zn 114°). That count leaves out Rb.", "No moments survive from a start with parallel spins.", "The band gap is direct, at Γ."], "on_the_method": {"known_error": "On compounds with a large volume per atom in our tests, it missed measured formation enthalpies by 0.06 eV per atom and volumes by 1.7% on average. Its competing phases and elements may have used any of our builds. Put on one zero, their energies agreed within 0.13 meV per atom in nine of ten, but about one magnetic run in fifty ended in another state."}}, "run_times": {"relaxation_and_ground_state": ["The learned potential PET-MAD, first guess at the structure, which DFT may not use (20 atoms): 18 s on 4 vCPUs (AMD EPYC).", "r²SCAN+rVV10 single point, 2 runs (20 atoms): 12 s (75 k-points) and 21 s (18 k-points, spin-polarised) on 16 vCPUs (Intel Xeon).", "r²SCAN+rVV10 relaxation (20 atoms, 18 k-points, 8 steps): 21 s on 16 vCPUs (Intel Xeon).", "r²SCAN+rVV10 single point with band energies, 2 runs (20 atoms, 16 k-points): 9 s (bands at 5 k-points) and 12 s (bands at 46 k-points) on 16 vCPUs (Intel Xeon).", "Together these used 21 vCPU-minutes."]}}